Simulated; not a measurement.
{"formula": "TiNbN2", "space_group": "P4/mmm", "property": "Bader charges", "method": {"name": "r²SCAN, with Bader's analysis of the density", "program": "our DFT code", "known_error": "In our tests on over 100 crystals, our DFT code's and VASP's mean charges of an element differed by 0.01 e in the median, and by about 0.3 e at most, in perchlorates, where our DFT code's match a calculation with all the electrons."}, "notes": ["A Bader charge is not an oxidation state: in a salt it's usually smaller, and in an alloy it also counts how the atoms share the space.", "Our own script averages the atoms' charges, and gives any maximum of the density on a bond between two like atoms of a non-metal or metalloid to those atoms.", "Electrons between the atoms, as in an electride, count as an atom's unless the density has a maximum there."], "caution": "The crystal's structure or ground state is in some doubt; see the notes after the results.", "values": {"mean_charges_e": {"Ti": 1.76, "Nb": 1.94, "N": -1.85}, "mean_basin_volumes_Å3": {"Ti": 8.1, "Nb": 10.5, "N": 11.0}}, "structure": {"cell": {"a": 3.066, "c": 4.324}, "sites": [["Ti", "1a", 0, 0, 0], ["Nb", "1d", 0.5, 0.5, 0.5], ["N", "1b", 0, 0, 0.5], ["N", "1c", 0.5, 0.5, 0]], "relaxed_in": "r²SCAN", "starting_structure": "an ordered model of a disordered alloy, made by putting other elements into a structure from the Materials Project or the Crystallography Open Database and relaxing it with the learned potential PET-OMat"}, "ground_state": {"method": "r²SCAN", "program": "our DFT code", "energy_above_hull_meV_per_atom": 119, "magnetic_order": "none"}, "notes_on_the_results": {"notes": ["The remaining notes are on the crystal's structure and ground state.", "Another structure of this formula, one from the Materials Project in space group R-3m, lies 20 meV per atom below the crystal."]}, "run_times": {"this_property": ["Our DFT code, r²SCAN single point with Bader charges (4 atoms, 4,950 k-points): 11 s on 4 vCPUs (AMD EPYC)."]}}